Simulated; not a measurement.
{"formula": "AgBiBr4", "space_group": "P2/m", "property": "electric field gradients and quadrupole couplings", "method": {"name": "r²SCAN+rVV10", "program": "dft", "known_error": "In our tests on 74 crystals, 83 quadrupole couplings of various elements lay typically 10% from the measured ones, and within 25% four times in five, though small ones can be far off."}, "notes": ["The gradients are for atoms at rest. Vzz is the tensor's principal value of largest size. A coupling is the size of eQVzz/h, for the isotope's tabulated quadrupole moment Q (Stone, IAEA, INDC(NDS)-0833, 2021, and for Bi arXiv:2503.19488). A site's number counts its element's sites in the structure's order. The gradients are calculated with harder PAW data than usual, which can change the gradients at elements other than Bi by about a tenth.", "Spin–orbit coupling is left out, which can move the gradients at and beside Bi. In our tests it moved some heavy elements' by next to nothing, and Bi's in Bi₂Se₃ by over half.", "The remaining notes are on the crystal's structure and ground state.", "r²SCAN+rVV10 puts Cu's and Ag's filled d levels too high, so such a compound's gap is typically 1 to 2 eV too narrow, and can close.", "With spin–orbit coupling a gap in r²SCAN+rVV10 is usually too narrow, so it needn't be nearer the real one than the gap without."], "values": {"sites": {"Ag": {"Vzz_1e21_V_per_m2": 6.47, "asymmetry": 0.2}, "Bi": {"Vzz_1e21_V_per_m2": -20.6, "asymmetry": 0.25, "Vzz_axis": "towards a neighbouring Br", "isotope": "209Bi", "quadrupole_coupling_size_MHz": 210, "highest_NQR_line_MHz": 34.8}, "Br1": {"Vzz_1e21_V_per_m2": -19.8, "asymmetry": 0.02, "isotope": "79Br", "quadrupole_coupling_size_MHz": 148, "highest_NQR_line_MHz": 74.1}, "Br2": {"Vzz_1e21_V_per_m2": 15.9, "asymmetry": 0.34, "isotope": "79Br", "quadrupole_coupling_size_MHz": 119, "highest_NQR_line_MHz": 60.7}}}, "structure": {"cell": {"a": 6.743, "b": 4.128, "c": 7.175, "beta": 111.14}, "sites": [["Ag", "1a", 0, 0, 0], ["Bi", "1f", 0, 0.5, 0.5], ["Br", "2m", 0.2732, 0, 0.7449], ["Br", "2n", 0.2419, 0.5, 0.2474]], "relaxed_in": "r²SCAN+rVV10", "starting_structure": "a calculated one from the Alexandria database"}, "ground_state": {"method": "r²SCAN+rVV10", "program": "dft", "energy_above_hull_meV_per_atom": 16, "magnetic_order": "none"}, "notes_on_the_results": {"notes": ["By Löwdin's projections, Bi's p orbital along the axis of Vzz holds 0.71 electrons, and the two across it 0.66 each on average. These counts move charge from anions to cations, so they compare only between sites with like neighbours, and to about 0.03 electron. In our tests an imbalance of under 0.2 electron followed the gradient poorly."]}, "run_times": {"this_property": ["r²SCAN+rVV10 single point with electric field gradients (6 atoms, 210 k-points, 800 eV cutoff): 36 s on 4 vCPUs (Intel Xeon).", "r²SCAN+rVV10 single point (6 atoms, 210 k-points): 28 s on 4 vCPUs (Intel Xeon).", "Together these used 4.3 vCPU-minutes."]}}